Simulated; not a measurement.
{"formula": "Y3CoRh", "space_group": "P2_1/m", "property": "relaxed structure and formation energy", "method": {"name": "r²SCAN", "program": "dft", "known_error": "On magnetic metals in our tests, it missed measured formation enthalpies by 0.08 eV per atom and volumes by 2% on average. Its competing phases and elements may have used any of our builds. Put on one zero, their energies agreed within 0.13 meV per atom in nine of ten, but about one magnetic run in fifty ended in another state."}, "notes": ["A learned potential took the relaxation's first steps, and DFT finished it. No distortion of lower symmetry was looked for, except any that an order of spins or orbitals brings, so the crystal may be unstable against one.", "The hull is built from a list of measured and predicted phases of these elements, in the same method. Most of those were relaxed by a learned potential and then loosely by DFT, which in a few left the potential's cell as it was.", "In our tests the cohesive energies of 22 transition metals missed by 0.4 eV per atom on average, and a compound carries its elements' errors in proportion.", "The states at the Fermi level are averaged over about 0.1 eV.", "A label such as Y1 counts that element's sites, in the structure's order.", "The formation energy is relative to hcp Y (ferromagnetic in r²SCAN, unlike the real metal; the moments lower that metal by about 40 meV per Y atom), ferromagnetic fcc Co (lower in r²SCAN than its usual form) and fcc Rh.", "Our list of phases has no other structure of this formula, so none was compared.", "r²SCAN puts the magnetic metals Cr, Fe and Co too low in energy beside many of their compounds, so one that has been made can seem unstable, most of all where that element is among its competing phases. In our tests, the formation energies of CoSb, Co₂P, Zr₂Co, HfCo₂, FeGe, FeSi and Cr₃Si lay about 0.1 to 0.2 eV per atom above measured ones, but those of Pt's alloys with Cr or Fe (CrPt₃, FePt, FePt₃ and Fe₃Pt) lay about as far below.", "r²SCAN can give a metal moments that are too large, or that the real one lacks, and can choose the wrong order."], "structure": {"cell": {"a": 7.602, "b": 3.927, "c": 8.291, "beta": 110.38}, "sites": [["Y", "2e", 0.0994, 0.25, 0.2328], ["Y", "2e", 0.3065, 0.25, 0.9244], ["Y", "2e", 0.6354, 0.25, 0.3998], ["Co", "2e", 0.0413, 0.25, 0.5628], ["Rh", "2e", 0.6368, 0.25, 0.811]], "relaxed_in": "r²SCAN", "before_relaxation": {"source": "a calculated one from the Alexandria database", "space_group": "P2_1/m", "cell": {"a": 7.622, "b": 3.955, "c": 8.211, "beta": 110.7}, "sites": [["Y", "2e", 0.0934, 0.25, 0.2315], ["Y", "2e", 0.3073, 0.25, 0.9229], ["Y", "2e", 0.6367, 0.25, 0.4024], ["Co", "2e", 0.0448, 0.25, 0.5644], ["Rh", "2e", 0.6402, 0.25, 0.8083]]}}, "values": {"formation_energy_eV_per_atom": -0.411, "energy_above_hull_meV_per_atom": 40, "cohesive_energy_eV_per_atom": 4.92, "band_gap_eV": 0.0, "states_at_fermi_level_per_eV_per_atom": 0.68, "unenhanced_sommerfeld_coefficient_mJ_per_K2_per_mol_of_atoms": 1.6, "density_g_per_cm3": 6.14, "volume_Å3_per_atom": 23.2, "magnetic_order": "antiferromagnetic", "kind_of_order_is_decided_in_this_method": true, "net_moment_μB_per_formula_unit": 0.0, "dimensions_of_bonding": 3, "is_polar": false, "nearest_neighbours_Å": {"Co–Co": 2.21, "Y–Rh": 2.86, "Y–Co": 2.91}, "neighbours": {"Y1": "2 Rh at 2.92 Å, 3 Co (1 at 2.92 and 2 at 3.02 Å) and 5 Y (1 at 3.44, 2 at 3.50 and 2 at 3.59 Å)", "Y2": "3 Rh (2 at 2.86 and 1 at 2.97 Å), 1 Co at 2.97 Å and 7 Y at 3.39 to 3.50 Å", "Y3": "3 Co (1 at 2.91 and 2 at 3.08 Å), 3 Rh (2 at 2.95 and 1 at 3.41 Å) and 6 Y (2 at 3.48, 2 at 3.59 and 2 at 3.64 Å)", "Co": "2 Co at 2.21 Å (125° apart) and 7 Y at 2.91 to 3.08 Å", "Rh": "8 Y (7 at 2.86 to 2.97 and 1 at 3.41 Å)"}, "shortest_distances_of_other_pairs_Å": {"Rh–Rh": 3.93}, "lowest_mixture_of_other_formulas": [{"formula": "Y5Rh2", "space_group": "C2/c", "share_of_atoms": 0.7, "formation_energy_eV_per_atom": -0.586, "structure_is_by_analogy": true}, {"formula": "Y3Co8", "space_group": "Im-3m", "share_of_atoms": 0.22, "formation_energy_eV_per_atom": -0.14, "structure_is_by_analogy": true}, {"formula": "YCo", "space_group": "R-3m", "share_of_atoms": 0.08, "formation_energy_eV_per_atom": -0.116, "structure_is_from": "the Materials Project"}], "energy_above_that_mixture_meV_per_atom": 40}, "notes_on_the_results": {"notes": ["The relaxed crystal is itself among the listed phases, one from Alexandria."]}, "run_times": {"relaxation_and_ground_state": ["The learned potential PET-OMat, first guess at the structure, which DFT may not use (10 atoms): 15 s on 4 vCPUs (Intel Xeon).", "r²SCAN single point, 2 runs (10 atoms): 19 s (200 k-points, light settings) and 20 s (48 k-points, spin-polarised) on 4 vCPUs (AMD EPYC).", "r²SCAN single point, 15 runs (spin-polarised): from 11 s (10 atoms, 240 k-points, light settings) to 97 s (40 atoms, 60 k-points, light settings) on 16 vCPUs (AMD EPYC), summing to 7.7 min.", "r²SCAN relaxation (10 atoms, 168 k-points, spin-polarised, 6 steps): 30 s on 16 vCPUs (AMD EPYC).", "r²SCAN single point, 4 runs (spin-polarised, light settings): from 40 s to 2.3 min (both of those: 20 atoms, 100 k-points) on 16 vCPUs (AMD EPYC), summing to 4.8 min.", "r²SCAN single point with band energies (20 atoms, 192 k-points, bands at 154 k-points, spin-polarised): 2.1 min on 16 vCPUs (AMD EPYC).", "Together these used 4.1 vCPU-hours."]}}